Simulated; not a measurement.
{"material": "amorphous Ge₁₉Se₅₅Te₂₆", "nominal_atomic_percent": {"Ge": 19.0, "Se": 55.0, "Te": 26.0}, "how_its_cells_were_made": "A learned potential (a NEP) cooled 6 melts of about 100 atoms (starting temperature 1200 K) at 0.7 K/ps, under 0.3 GPa, and another, PET-MAD, annealed them. VASP, in r²SCAN+rVV10 without spin, then relaxed each glass's atoms and volume at 0 K. The melts were cooled under a load, which was chosen to bring six trial glasses near their measured densities. So fast a quench leaves more disorder than a real glass has, and the composition may really crystallise or unmix.", "cell": "Number 6 of 6. One cell's values scatter about the glass's.", "atoms_in_the_cell": {"Ge": 19, "Se": 55, "Te": 26}, "structure": {"method": "A learned potential's quench, last relaxed in r²SCAN+rVV10 by our DFT code.", "cubic_cell_side_angstrom": 14.714, "positions_angstrom": {"Ge": [[13.14, 9.04, 1.04], [3.01, 9.34, 5.35], [4.92, 6.95, 7.04], [6.6, 4.09, 8.99], [1.27, 2.86, 5.82], [2.24, 11.83, 9.5], [10.8, 10.73, 13.77], [9.83, 10.33, 8.43], [3.2, 3.53, 13.58], [8.27, 7.01, 8.65], [6.02, 8.06, 3.84], [14.25, 4.66, 7.58], [5.37, 14.09, 2.26], [8.25, 12.0, 12.4], [11.61, 12.76, 7.75], [3.19, 1.23, 4.03], [14.63, 8.79, 3.78], [14.7, 10.89, 6.76], [5.8, 11.02, 0.2]], "Se": [[2.93, 8.17, 7.43], [5.73, 1.94, 11.64], [0.12, 2.35, 7.8], [0.56, 6.08, 9.17], [14.33, 10.66, 2.33], [7.83, 6.85, 10.97], [2.33, 11.61, 11.88], [3.6, 2.39, 6.06], [6.52, 1.76, 8.85], [10.8, 9.36, 0.99], [5.19, 10.08, 4.78], [8.22, 12.97, 10.22], [6.72, 8.41, 7.53], [3.37, 5.91, 13.83], [12.87, 3.69, 10.56], [13.6, 8.94, 5.92], [9.82, 12.88, 13.98], [10.42, 0.07, 5.02], [14.01, 8.87, 13.53], [7.99, 1.07, 12.07], [4.02, 14.38, 0.24], [5.94, 12.16, 12.85], [13.06, 1.38, 1.17], [0.83, 1.47, 3.91], [10.94, 0.28, 8.21], [1.84, 11.41, 5.38], [11.6, 11.34, 9.66], [4.82, 8.4, 11.54], [1.83, 2.7, 0.66], [8.38, 8.2, 3.76], [9.13, 9.77, 12.33], [2.12, 7.95, 3.65], [5.32, 2.48, 14.04], [0.68, 5.14, 5.55], [4.27, 11.22, 8.38], [10.39, 8.02, 8.31], [11.87, 4.75, 7.55], [6.88, 4.6, 11.29], [2.6, 3.26, 11.36], [8.33, 4.89, 7.61], [13.68, 13.02, 6.6], [1.94, 14.1, 9.13], [13.35, 7.19, 2.54], [7.63, 10.91, 9.24], [6.84, 12.25, 1.99], [10.2, 11.43, 6.34], [3.56, 10.41, 0.82], [5.22, 7.67, 1.61], [10.86, 6.04, 12.68], [6.61, 1.37, 2.98], [4.45, 5.02, 8.33], [5.15, 6.09, 4.84], [12.25, 5.41, 14.49], [0.51, 10.28, 8.98], [3.95, 13.71, 4.11]], "Te": [[14.14, 14.38, 10.16], [0.02, 5.73, 13.67], [8.35, 1.05, 14.58], [8.79, 5.77, 3.16], [12.58, 13.69, 1.81], [10.02, 13.69, 2.73], [4.8, 13.69, 7.94], [0.62, 4.82, 1.55], [3.53, 5.99, 11.24], [9.36, 3.52, 0.38], [7.18, 5.21, 0.89], [2.28, 12.64, 0.75], [11.34, 0.6, 10.79], [12.11, 3.59, 3.71], [10.45, 3.71, 11.46], [4.54, 2.76, 2.27], [2.48, 9.08, 12.17], [13.24, 6.27, 10.79], [13.22, 11.29, 13.09], [0.41, 0.28, 12.66], [11.6, 5.81, 5.27], [7.02, 8.71, 0.08], [6.77, 1.41, 6.11], [7.32, 13.5, 6.64], [12.96, 1.89, 13.35], [9.74, 2.49, 4.78]]}}, "density": {"method": "The volume that VASP's r²SCAN+rVV10 gave after the learned potential's quench.", "known_error": "It was about 4% under the measured density in 32 chalcogenide glasses and films.", "g_per_cm3": 4.71}, "thermal_conductivity": {"method": "Calculated by the harmonic theory of Allen and Feldman, in r²SCAN+rVV10 without spin, by our plane-wave PAW DFT code. That relaxed the cell's atoms again at its volume, to 0.003 eV/Å, and found its force constants by perturbation theory, at 300 eV and Γ. They were interpolated to 4×4×4 wavevectors. The long-ranged forces of the Born charges are left out in this cell, where the filled and empty levels at that k-point, which may be a defect's, lie within 0.5 eV, and the levels there are smeared by 0.05 eV. A mode's diffusivity sums its couplings to the others by the heat flux, and we gave that sum's delta function a Gaussian's standard deviation of 0.34 meV, which is four spacings of the lower half of the modes. The modes have Bose–Einstein statistics, and the structure is frozen at every temperature. Anharmonicity, the long free paths of sound waves, any electrons' heat and a film's interfaces are left out.", "known_error": "It usually reads low, and it failed its check on changes. For about 35 chalcogenide glasses and films at room temperature, it gave a median of about 0.75 of the measured value, and 0.6 to 1.15 for eight in ten. Most bulk selenides read about 0.7, as did Ge₂Sb₂Te₅, the best-measured film, while one laboratory's films and two Te-rich glasses mostly read high. It followed the changes among bulk Ge–Ga–Se glasses, but among like tellurides it did worse than assuming none. Other temperatures are unchecked, and many such glasses soften or crystallise below 600 K.", "at_300_k_w_per_m_k": 0.136, "along_x_y_and_z_at_300_k_w_per_m_k": [0.138, 0.122, 0.147], "by_temperature_w_per_m_k": {"100 K": 0.126, "150 K": 0.131, "200 K": 0.134, "250 K": 0.135, "300 K": 0.136, "400 K": 0.136, "500 K": 0.137, "600 K": 0.137}}, "run_times": ["r²SCAN+rVV10 relaxation, perturbation theory and Allen–Feldman sums in our DFT code (100 atoms): 1,158 s on 16 vCPUs (AMD EPYC)."]}